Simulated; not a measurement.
{"formula": "RuIrO4", "space_group": "Cmmm", "property": "magnetic moments under pressure", "method": {"name": "r²SCAN, from cells of slightly less and more volume with the shape and atoms relaxed, at 0 K", "program": "dft", "known_error": "In our tests of r²SCAN on three strongly magnetic metals, the net moment's fall with pressure was within 12% of the measured one in two of them, but three times too small in YFe₂, and in 29 crystals whose d ln m/d ln V was 1 or more, another meta-GGA found no magnetic order in half, and typically differed by a factor of two in the rest."}, "notes": ["The values leave out spin–orbit coupling.", "The remaining notes are on the crystal's structure and ground state.", "Without a U, r²SCAN can turn an insulating oxide or halide with moments into a metal.", "The magnetic orders were compared without spin–orbit coupling, which is strong on Ru, and can change which is lowest.", "r²SCAN can give a metal moments that are too large, or that the real one lacks, and can choose the wrong order."], "values": {"log_moment_slope_with_log_volume": 3.8, "hydrostatic_bulk_modulus_GPa": 279}, "structure": {"cell": {"a": 6.348, "b": 6.344, "c": 3.137}, "sites": [["Ru", "2a", 0, 0, 0], ["Ir", "2c", 0.5, 0, 0.5], ["O", "4h", 0.1919, 0, 0.5], ["O", "4i", 0, 0.307, 0]], "relaxed_in": "r²SCAN", "starting_structure": "a calculated one from the Open Quantum Materials Database"}, "ground_state": {"method": "r²SCAN", "program": "dft", "energy_above_hull_meV_per_atom": 0, "magnetic_order": "antiferromagnetic"}, "notes_on_the_results": {"notes": ["With 2% less and more volume (steps of 0.02 in ln V), and the shape and atoms relaxed, in the same magnetic order, the pressure changes by +5.84 and −5.31 GPa, which is a bulk modulus of 279 GPa. Each 1% of volume changes a by 0.40%, b by 0.42% and c by 0.18%.", "The integral of the spin density's size, which is 0.14 μB per atom, changes by −7.67% when squeezed and by +7.54% when stretched, so d ln m/d ln V is 3.80."]}, "run_times": {"this_property": ["r²SCAN relaxation in a fixed cell, 7 runs (12 atoms, 672 k-points, spin-polarised): from 23 s (2 steps) to 41 s (3 steps) on 16 vCPUs (AMD EPYC), summing to 3.8 min."]}}